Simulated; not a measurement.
{"formula": "Li4FePdO6", "space_group": "C2", "property": "effective masses", "method": {"name": "r²SCAN+U without spin–orbit coupling or phonons, as the bare bands' conductivity masses, averaged over each edge's carriers at 300 K", "program": "The DFT code and BoltzTraP2 26.3.1", "known_error": "Our tests don't cover masses that fail their checks, or that are from a gap under 0.1 eV."}, "notes": ["Carrier masses, by BoltzTraP2 on the DFT code's bands in r²SCAN+U without spin–orbit coupling, whose gap is 0.10 eV. They are averaged over the carriers in all of a band edge's valleys at 300 K, with one relaxation time. Below, k is in the reciprocal axes of the conventional cell. The figures in these notes are only a guide, and aren't given as values.", "These masses can depend strongly on the U, and with the same U two codes differed by a quarter in one of our tests. Real carriers in such a crystal may hop as small polarons, which are left out.", "The remaining notes are on the crystal's structure and ground state.", "In our tests on oxides, the gap in r²SCAN with a U missed measured ones by 0.5 eV on average, and was about as often too wide as too narrow.", "r²SCAN+U can choose the wrong magnetic order, or give one to a crystal that really has none."], "caution": "Some of these results are doubtful; see the notes after them.", "structure": {"cell": {"a": 5.02, "b": 8.799, "c": 5.036, "beta": 108.85}, "sites": [["Li", "2a", 0, 0, 0], ["Li", "2a", 0, 0.321, 0], ["Li", "2a", 0, 0.6728, 0], ["Li", "2b", 0, 0.1663, 0.5], ["Fe", "2b", 0, 0.494, 0.5], ["Pd", "2b", 0, 0.8285, 0.5], ["O", "4c", 0.2289, 0.6629, 0.7332], ["O", "4c", 0.235, 0.4899, 0.2779], ["O", "4c", 0.2506, 0.3395, 0.7403]], "relaxed_in": "r²SCAN+U (U = 2.5 eV on Fe)", "starting_structure": "a calculated one from the Open Quantum Materials Database"}, "values": {"electron_mass_mₑ": null, "hole_mass_mₑ": null}, "ground_state": {"method": "r²SCAN+U", "program": "dft", "energy_above_hull_meV_per_atom": 15, "magnetic_order": "ferromagnetic", "kind_of_order_is_decided_in_this_method": false}, "notes_on_the_results": {"notes": ["Electrons, whose edge lies at a point near k = (0.35, 0, −0.28): 2.16 mₑ at 9° from [101], 2.93 at 9° from [10−1] and 3.98 along b, with a harmonic mean of 2.84. Their density-of-states mass, that of one band with both spins which would hold as many carriers as all their valleys do, is 2.66 mₑ. At the edge's own wavevector, the next band of its spin lies 1.69 eV higher. Among the states within 0.1 eV of the edge, that vertical distance falls to about 1.49 eV. The other spin's edge lies about 1.28 eV higher.", "Holes, whose edge lies at a point near k = (0.38, 1, −0.32): 1.07 mₑ at 2° from [101], 2.26 along b and 6.29 at 2° from [10−1], with a harmonic mean of 1.96. Their density-of-states mass, that of one band with both spins which would hold as many carriers as all their valleys do, is 2.31 mₑ. At the edge's own wavevector, the next band of its spin lies 0.86 eV lower. Among the states within 0.1 eV of the edge, that vertical distance falls to about 0.63 eV. The other spin's edge lies about 0.62 eV lower.", "With a gap under 0.1 eV the masses are unsure, since a slight error in the levels could close it, or change a light mass greatly.", "The remaining notes are on the crystal's structure and ground state.", "The magnetic order is undecided, since the lowest states are too close to rank with confidence.", "The gap depends on the order: in r²SCAN+U and on the same k-points, another state, with opposed spins and no net moment, has a gap that is 0.19 eV wider."]}, "run_times": {"this_property": ["r²SCAN+U single point with band energies, 6 runs (12 atoms, 8×8×8 k-mesh, spin-polarised): from 19 s (bands at 2 k-points) to 49 s (bands at 289 k-points) on 16 vCPUs (Intel Xeon), summing to 3.5 min.", "BoltzTraP2, band interpolation and Boltzmann transport (12 atoms, 2 bands, 486 irreducible k-points): 12 s on 4 vCPUs (AMD EPYC).", "Together these used 57 vCPU-minutes."]}}